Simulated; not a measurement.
{"material": "Fd-3m NdMg₂(110) on Fm-3m CoSi₂(110)", "family": "joints between two conductors", "design": {"substrate": "CoSi2", "film": "NdMg2", "fit": 1}, "method": "One abrupt interface between two stoichiometric slabs in vacuum, at 0 K, with the film strained to the substrate. Indices are on the axes of each space group's standard setting. Each crystal was relaxed beforehand in r²SCAN+rVV10 in VASP. The learned potential PET-MAD ranked its faces and endings, and with D3 chose the arrangement, and but for magnetic metals and some other magnets set the film's thinning and inner displacements and each slab's far face, which DFT holds as they are. r²SCAN+rVV10 in our DFT code (PAW, 480 eV, dipole correction) relaxed up to 6 Å on each side of the interface, and the same atoms of each slab alone, for up to three pairs of endings. The values are those of the pair with the highest work of separation less the cost of its two cuts, which is the potential's less what the bare slabs gain in DFT.", "check_against_measurements": {"summary": "The works were compared with published values for 30 pairs. The 6 pairs of solid elements, whose values rest on estimated surface energies, were 0.27 J/m² off (root mean square), but the 24 of a metal on a carbide, nitride or boride, mostly measured as liquid drops and then raised by 28% (the median by which the solid metals' calculated surface energies exceed their liquids' measured surface tensions), were 1.3 J/m² too high on average, and their differences hardly beat predicting none (1.15 against 1.26 J/m²). The work functions of 41 faces, nearly all of elements, were 0.31 eV off, and 0.11 eV too low on average. Works between other compounds, and the distance, are unchecked. About a fifth of the library was added after this comparison: most of its magnets, ordered alloys and semimetals, every crystal of over 24 atoms, and those with Pr, Nd or a noble gas.", "properties": {"work of separation": {"bar": "missed, with an error in a change of 1.18 J/m², against a bar of 0.45 and 1.44 for predicting no change", "least_change_taken_as_resolved": "1.45 J/m²"}, "contact potential": {"bar": "missed, with an error in a change of 0.41 eV, against a bar of 0.30 and 0.82 for predicting no change", "least_change_taken_as_resolved": "0.45 eV"}}}, "warnings": ["The 4f electrons of Nd are held in the core, as for a trivalent atom, by pslibrary's PAW files with an added f projector that was set by agreement with VASP.", "Nothing tests how far the two crystals would react in time, or whether this interface could be grown. Other faces, endings or oxygen contents can give very different values."], "substrate": {"formula": "CoSi2", "space_group": "Fm-3m", "lattice_lengths_A": [5.308, 5.308, 5.308], "face": "(110)", "cells_in_the_ending": 1, "outer_planes_before_relaxing": "CoSi₂, CoSi₂ at 1.9 Å", "on_the_relaxed_bare_face": "each element's outermost atom lies at a depth of 0.0 Å for Co and 0.1 Å for Si", "bare_work_function_eV": 5.02}, "film": {"formula": "NdMg2", "space_group": "Fd-3m", "lattice_lengths_A": [8.653, 8.653, 8.653], "face": "(110)", "cells_in_the_ending": 1, "outer_planes_before_relaxing": "Mg₂, Nd₂Mg₂ at 1.5 Å", "on_the_relaxed_bare_face": "each element's outermost atom lies at a depth of 0.0 Å for Mg and 1.6 Å for Nd", "note": "The lattice lengths are the unstrained crystal's, and the bare levels the strained film's.", "bare_work_function_eV": 3.64}, "fit": "3 cells of NdMg₂(110) on 8 of CoSi₂(110), with [1-1-2] along [001], in 159.4 Å² and 240 atoms; the film is strained by +0.2% and +0.2% in the plane and −0.1% along its normal", "values": {"work_of_separation_J_per_m2": 2.74, "shortest_distance_across_A": 2.49, "contact_potential_eV": -1.38}, "standard_errors": {"work_of_separation_J_per_m2": 0.04, "contact_potential_eV": 0.19, "shortest_distance_across_A": 0.02}, "definitions": {"work_of_separation_J_per_m2": "The energy to part the interface into two relaxed slabs, with the film still strained.", "shortest_distance_across_A": "The shortest distance between an atom of the substrate and one of the film.", "contact_potential_eV": "The film's work function less the substrate's, on the bare faces that join.", "standard_errors": "Rough allowances for tied endings, a field in a slab, charge in r²SCAN's bands or a semimetal's gap on the k-mesh. They aren't statistical, and leave out the method's own error."}, "search": ["the learned potential PET-MAD, with D3's dispersion, relaxed 30 placings of 3 pairs of endings, and has a work of separation of 2.82 J/m² for this one", "CoSi₂ ends, before relaxing and in one cell of its face, in CoSi₂, CoSi₂ at 1.9 Å", "NdMg₂ ends, before relaxing and in one cell of its face, in Mg₂, Nd₂Mg₂ at 1.5 Å", "the potential has no spin, and was given La in place of Nd"], "other_endings": ["in the same DFT with NdMg₂ ending in Nd₂Mg₂, Mg₂ at 1.5 Å, which ranks 0.08 J/m² behind: contact potential −1.76 eV and work of separation 2.67 J/m², with a bare work function of 3.27 eV for NdMg₂ and Nd–Co nearest across (its joined cell's furthest atom, of Nd, moved 1.02 Å)", "in the same DFT with NdMg₂ ending in Mg, Nd₂Mg₂ at 1.5 Å (the cut goes through a plane of Mg₂, and leaves it partly filled, with Mg), which ranks 0.09 J/m² behind: contact potential −1.44 eV and work of separation 2.66 J/m², with a bare work function of 3.58 eV for NdMg₂ and Mg–Si nearest across (its joined cell's furthest atom, of Mg, moved 1.37 Å; less sure, for a rearranged joined cell)", "another pair of endings ties with the first, in this ranking or in the potential's alone, so its values could have come first"], "bonding": "shortest distance across 2.49 Å (Mg–Si, the film's atom first); contacts within 1.17 times their covalent radii and 0.7 Å of both atoms' shortest: Mg–Si 12.5 per nm² at 2.49–2.93 Å, Mg–Co 8.8 per nm² at 2.57–3.04 Å, Nd–Si 6.3 per nm² at 2.93–3.25 Å, Nd–Co 3.8 per nm² at 3.07–3.27 Å", "structure": {"cell_A": [[0.0, 10.616, 0.0], [-15.013, 0.0, 0.0], [0.0, 0.0, 38.4]], "symbols": "Co Si Si Co Si Si Co Si Si Co Si Si Co Si Si Co Si Si Co Si Si Co Si Si Co Si Si Co Si Si Co Si Si Co Si Si Co Si Si Co Si Si Co Si Si Co Si Si Co Si Si Co Si Si Co Si Si Co Si Si Co Si Si Co Si Si Co Si Si Co Si Si Co Si Si Co Si Si Co Si Si Co Si Si Co Si Si Co Si Si Co Si Si Co Si Si Co Si Si Co Si Si Co Si Si Co Si Si Co Si Si Co Si Si Co Si Si Co Si Si Co Si Si Co Si Si Co Si Si Co Si Si Co Si Si Co Si Si Co Si Si Co Si Si Co Si Si Co Si Si Co Si Si Co Si Si Co Si Si Co Si Si Co Si Si Co Si Si Nd Nd Mg Mg Mg Mg Nd Nd Mg Mg Mg Mg Nd Nd Mg Mg Mg Mg Nd Nd Mg Mg Mg Mg Nd Nd Mg Mg Mg Mg Nd Nd Mg Mg Mg Mg Nd Nd Mg Mg Mg Mg Nd Nd Mg Mg Mg Mg Nd Nd Mg Mg Mg Mg Nd Nd Mg Mg Mg Mg Nd Nd Mg Mg Mg Mg Nd Nd Mg Mg Mg Mg", "substrate_atoms": 168, "positions_from_the_learned_potential_A": [[-11.26, 0.0, 7.66], [-9.39, 1.28, 7.72], [-9.39, 4.03, 7.72], [-9.38, 2.66, 9.53], [-11.26, 3.99, 9.5], [-11.26, 1.32, 9.5], [-11.26, 0.0, 11.37], [-9.38, 1.33, 11.4], [-9.38, 3.99, 11.4], [-9.38, 2.65, 13.25], [-11.26, 3.98, 13.25], [-11.26, 1.33, 13.25], [-11.25, 10.61, 15.11], [-9.37, 1.33, 15.12], [-9.37, 3.96, 15.13], [-9.37, 2.63, 17.03], [-11.24, 3.97, 16.98], [-11.26, 1.3, 16.95], [-11.33, 10.59, 18.87], [-9.49, 1.17, 18.78], [-9.38, 4.0, 18.89], [-11.26, 5.31, 7.66], [-9.39, 6.59, 7.72], [-9.39, 9.34, 7.72], [-9.38, 7.96, 9.53], [-11.26, 9.3, 9.5], [-11.26, 6.63, 9.5], [-11.26, 5.31, 11.37], [-9.38, 6.63, 11.4], [-9.38, 9.29, 11.4], [-9.38, 7.96, 13.25], [-11.26, 9.29, 13.25], [-11.26, 6.63, 13.25], [-11.25, 5.29, 15.12], [-9.37, 6.59, 15.08], [-9.37, 9.3, 15.09], [-9.4, 7.92, 16.93], [-11.27, 9.29, 16.95], [-11.28, 6.59, 16.98], [-11.29, 5.25, 18.92], [-9.47, 6.55, 18.75], [-9.47, 9.21, 18.74], [-7.51, 0.0, 7.66], [-5.63, 1.28, 7.72], [-5.63, 4.03, 7.72], [-5.63, 2.66, 9.53], [-7.51, 3.99, 9.5], [-7.51, 1.32, 9.5], [-7.51, 0.0, 11.37], [-5.63, 1.33, 11.4], [-5.63, 3.99, 11.4], [-5.63, 2.65, 13.25], [-7.51, 3.98, 13.25], [-7.51, 1.33, 13.25], [-7.5, 0.02, 15.14], [-5.63, 1.36, 15.17], [-5.62, 3.95, 15.17], [-5.63, 2.65, 17.14], [-7.51, 3.99, 17.06], [-7.49, 1.28, 17.06], [-7.56, 10.49, 18.96], [-5.62, 1.23, 18.94], [-5.64, 4.06, 18.95], [-7.51, 5.31, 7.66], [-5.63, 6.59, 7.72], [-5.63, 9.34, 7.72], [-5.63, 7.96, 9.53], [-7.51, 9.3, 9.5], [-7.51, 6.63, 9.5], [-7.51, 5.31, 11.37], [-5.63, 6.63, 11.4], [-5.63, 9.29, 11.4], [-5.63, 7.96, 13.25], [-7.51, 9.29, 13.25], [-7.51, 6.63, 13.25], [-7.5, 5.27, 15.15], [-5.63, 6.61, 15.09], [-5.63, 9.31, 15.1], [-5.63, 7.96, 16.95], [-7.53, 9.27, 16.97], [-7.51, 6.61, 16.99], [-7.5, 5.36, 18.97], [-5.6, 6.63, 18.76], [-5.65, 9.28, 18.77], [-3.76, 0.0, 7.66], [-1.88, 1.28, 7.72], [-1.88, 4.03, 7.72], [-1.88, 2.66, 9.53], [-3.75, 3.99, 9.5], [-3.75, 1.32, 9.5], [-3.76, 0.0, 11.37], [-1.88, 1.33, 11.4], [-1.88, 3.99, 11.4], [-1.88, 2.65, 13.25], [-3.75, 3.98, 13.25], [-3.75, 1.33, 13.25], [-3.77, 0.03, 15.15], [-1.89, 1.35, 15.13], [-1.89, 3.97, 15.12], [-1.89, 2.67, 17.03], [-3.76, 4.02, 17.05], [-3.74, 1.31, 17.06], [-3.76, 10.55, 18.97], [-1.87, 1.29, 18.88], [-1.76, 4.12, 18.78], [-3.76, 5.31, 7.66], [-1.88, 6.59, 7.72], [-1.88, 9.34, 7.72], [-1.88, 7.96, 9.53], [-3.75, 9.3, 9.5], [-3.75, 6.63, 9.5], [-3.76, 5.31, 11.37], [-1.88, 6.63, 11.4], [-1.88, 9.29, 11.4], [-1.88, 7.96, 13.25], [-3.75, 9.29, 13.25], [-3.75, 6.63, 13.25], [-3.76, 5.29, 15.14], [-1.89, 6.62, 15.09], [-1.89, 9.32, 15.08], [-1.86, 8.0, 16.93], [-3.75, 9.31, 16.99], [-3.72, 6.64, 16.97], [-3.69, 5.41, 18.96], [-1.78, 6.7, 18.74], [-1.79, 9.37, 18.75], [-0.0, 0.0, 7.66], [-13.14, 1.28, 7.72], [-13.14, 4.03, 7.72], [-13.14, 2.66, 9.53], [-0.0, 3.99, 9.5], [-15.01, 1.32, 9.5], [-0.0, 0.0, 11.37], [-13.14, 1.33, 11.4], [-13.14, 3.99, 11.4], [-13.14, 2.65, 13.25], [0.0, 3.98, 13.25], [0.0, 1.33, 13.25], [-0.01, 0.01, 15.12], [-13.13, 1.3, 15.06], [-13.14, 4.01, 15.07], [-13.13, 2.65, 16.87], [-15.0, 3.99, 16.95], [-0.02, 1.33, 16.98], [-14.97, 0.04, 18.93], [-13.13, 1.41, 18.72], [-13.13, 3.89, 18.73], [-0.0, 5.31, 7.66], [-13.14, 6.59, 7.72], [-13.14, 9.34, 7.72], [-13.14, 7.96, 9.53], [-0.0, 9.3, 9.5], [-15.01, 6.63, 9.5], [-0.0, 5.31, 11.37], [-13.14, 6.63, 11.4], [-13.14, 9.29, 11.4], [-13.14, 7.96, 13.25], [0.0, 9.29, 13.25], [0.0, 6.63, 13.25], [-0.02, 5.31, 15.11], [-13.13, 6.61, 15.08], [-13.14, 9.32, 15.08], [-13.14, 7.96, 16.91], [-14.99, 9.33, 16.98], [-14.99, 6.63, 16.95], [-14.94, 5.32, 18.86], [-13.11, 6.7, 18.76], [-13.16, 9.2, 18.77], [-1.21, 0.91, 30.64], [-5.03, 0.83, 30.65], [-3.13, 6.18, 30.74], [-5.62, 7.95, 30.74], [-13.16, 10.55, 29.38], [-3.08, 8.88, 29.38], [-6.21, 9.76, 27.86], [-0.03, 2.59, 27.86], [-3.12, 0.87, 27.75], [-0.62, 9.71, 27.75], [-3.12, 8.83, 26.24], [-13.13, 10.6, 26.24], [-1.26, 0.71, 24.62], [-0.02, 7.96, 24.65], [-3.13, 6.11, 24.73], [-5.62, 7.95, 24.71], [-13.15, 10.5, 23.43], [-3.12, 8.66, 23.13], [-1.43, 5.85, 21.53], [-5.18, 5.82, 21.67], [-3.04, 0.6, 21.55], [-0.66, 9.46, 21.37], [-3.61, 8.17, 20.23], [-13.02, 0.08, 20.82], [-6.22, 4.45, 30.64], [-10.03, 4.37, 30.65], [-8.13, 9.72, 30.74], [-10.63, 0.88, 30.74], [-3.15, 3.47, 29.38], [-8.09, 1.8, 29.38], [-11.22, 2.68, 27.86], [-5.03, 6.13, 27.86], [-8.12, 4.41, 27.75], [-5.62, 2.64, 27.75], [-8.12, 1.75, 26.24], [-3.12, 3.52, 26.24], [-6.28, 4.5, 24.77], [-4.96, 0.78, 24.75], [-8.11, 9.78, 24.73], [-10.62, 0.95, 24.7], [-3.06, 3.32, 23.23], [-8.18, 1.95, 23.23], [-6.05, 10.1, 21.68], [-9.83, 10.03, 21.54], [-8.19, 4.67, 21.56], [-5.63, 2.65, 22.06], [-7.75, 2.19, 20.3], [-3.51, 3.08, 20.28], [-11.22, 7.99, 30.64], [-0.02, 7.9, 30.65], [-13.13, 2.64, 30.74], [-0.62, 4.41, 30.74], [-8.16, 7.01, 29.38], [-13.09, 5.34, 29.38], [-1.21, 6.22, 27.86], [-10.04, 9.67, 27.86], [-13.13, 7.95, 27.75], [-10.63, 6.18, 27.75], [-13.13, 5.29, 26.24], [-8.12, 7.06, 26.24], [-11.22, 7.95, 24.66], [-9.98, 4.55, 24.63], [-13.13, 2.64, 24.55], [-0.62, 4.33, 24.69], [-8.12, 7.23, 23.13], [-13.09, 5.39, 23.43], [-11.15, 2.74, 21.1], [-0.1, 2.56, 21.1], [-13.11, 7.96, 21.56], [-10.57, 6.42, 21.37], [-13.24, 5.23, 20.82], [-7.64, 7.75, 20.24]], "relaxed_positions_A": [[-11.26, 0.0, 7.66], [-9.39, 1.28, 7.72], [-9.39, 4.03, 7.72], [-9.38, 2.66, 9.53], [-11.26, 3.99, 9.5], [-11.26, 1.32, 9.5], [-11.26, 0.0, 11.37], [-9.38, 1.33, 11.4], [-9.38, 3.99, 11.4], [-9.38, 2.65, 13.25], [-11.26, 3.98, 13.25], [-11.26, 1.33, 13.25], [-11.25, 10.62, 15.11], [-9.38, 1.34, 15.14], [-9.38, 3.96, 15.15], [-9.37, 2.64, 17.06], [-11.25, 3.99, 17.01], [-11.27, 1.3, 16.98], [-11.33, 10.6, 18.9], [-9.48, 1.18, 18.81], [-9.38, 4.02, 18.91], [-11.26, 5.31, 7.66], [-9.39, 6.59, 7.72], [-9.39, 9.34, 7.72], [-9.38, 7.96, 9.53], [-11.26, 9.3, 9.5], [-11.26, 6.63, 9.5], [-11.26, 5.31, 11.37], [-9.38, 6.63, 11.4], [-9.38, 9.29, 11.4], [-9.38, 7.96, 13.25], [-11.26, 9.29, 13.25], [-11.26, 6.63, 13.25], [-11.25, 5.29, 15.12], [-9.37, 6.61, 15.11], [-9.37, 9.29, 15.11], [-9.41, 7.93, 16.96], [-11.28, 9.31, 16.98], [-11.28, 6.58, 17.0], [-11.3, 5.26, 18.96], [-9.48, 6.57, 18.78], [-9.49, 9.23, 18.78], [-7.51, 0.0, 7.66], [-5.63, 1.28, 7.72], [-5.63, 4.03, 7.72], [-5.63, 2.66, 9.53], [-7.51, 3.99, 9.5], [-7.51, 1.32, 9.5], [-7.51, 0.0, 11.37], [-5.63, 1.33, 11.4], [-5.63, 3.99, 11.4], [-5.63, 2.65, 13.25], [-7.51, 3.98, 13.25], [-7.51, 1.33, 13.25], [-7.5, 0.02, 15.15], [-5.63, 1.36, 15.19], [-5.63, 3.94, 15.19], [-5.63, 2.65, 17.16], [-7.51, 4.01, 17.07], [-7.5, 1.27, 17.08], [-7.56, 10.49, 18.99], [-5.61, 1.21, 18.95], [-5.65, 4.1, 18.95], [-7.51, 5.31, 7.66], [-5.63, 6.59, 7.72], [-5.63, 9.34, 7.72], [-5.63, 7.96, 9.53], [-7.51, 9.3, 9.5], [-7.51, 6.63, 9.5], [-7.51, 5.31, 11.37], [-5.63, 6.63, 11.4], [-5.63, 9.29, 11.4], [-5.63, 7.96, 13.25], [-7.51, 9.29, 13.25], [-7.51, 6.63, 13.25], [-7.5, 5.28, 15.15], [-5.63, 6.62, 15.11], [-5.63, 9.3, 15.11], [-5.63, 7.96, 16.96], [-7.53, 9.29, 16.99], [-7.51, 6.61, 16.99], [-7.51, 5.39, 18.97], [-5.61, 6.65, 18.79], [-5.65, 9.27, 18.79], [-3.76, 0.0, 7.66], [-1.88, 1.28, 7.72], [-1.88, 4.03, 7.72], [-1.88, 2.66, 9.53], [-3.75, 3.99, 9.5], [-3.75, 1.32, 9.5], [-3.76, 0.0, 11.37], [-1.88, 1.33, 11.4], [-1.88, 3.99, 11.4], [-1.88, 2.65, 13.25], [-3.75, 3.98, 13.25], [-3.75, 1.33, 13.25], [-3.76, 0.03, 15.15], [-1.88, 1.35, 15.15], [-1.88, 3.97, 15.14], [-1.89, 2.67, 17.06], [-3.76, 4.04, 17.08], [-3.75, 1.29, 17.07], [-3.75, 10.54, 18.97], [-1.88, 1.29, 18.91], [-1.78, 4.13, 18.81], [-3.76, 5.31, 7.66], [-1.88, 6.59, 7.72], [-1.88, 9.34, 7.72], [-1.88, 7.96, 9.53], [-3.75, 9.3, 9.5], [-3.75, 6.63, 9.5], [-3.76, 5.31, 11.37], [-1.88, 6.63, 11.4], [-1.88, 9.29, 11.4], [-1.88, 7.96, 13.25], [-3.75, 9.29, 13.25], [-3.75, 6.63, 13.25], [-3.76, 5.29, 15.15], [-1.89, 6.63, 15.11], [-1.88, 9.31, 15.11], [-1.85, 7.99, 16.96], [-3.75, 9.31, 16.99], [-3.73, 6.64, 16.99], [-3.7, 5.43, 18.99], [-1.77, 6.7, 18.78], [-1.77, 9.35, 18.78], [-0.0, 0.0, 7.66], [-13.14, 1.28, 7.72], [-13.14, 4.03, 7.72], [-13.14, 2.66, 9.53], [-0.0, 3.99, 9.5], [-15.01, 1.32, 9.5], [-0.0, 0.0, 11.37], [-13.14, 1.33, 11.4], [-13.14, 3.99, 11.4], [-13.14, 2.65, 13.25], [0.0, 3.98, 13.25], [0.0, 1.33, 13.25], [-0.01, 0.01, 15.12], [-13.13, 1.31, 15.09], [-13.14, 4.0, 15.09], [-13.14, 2.65, 16.9], [-15.0, 4.0, 16.98], [-0.01, 1.32, 17.01], [-14.97, 0.04, 18.96], [-13.14, 1.41, 18.75], [-13.13, 3.9, 18.75], [-0.0, 5.31, 7.66], [-13.14, 6.59, 7.72], [-13.14, 9.34, 7.72], [-13.14, 7.96, 9.53], [-0.0, 9.3, 9.5], [-15.01, 6.63, 9.5], [-0.0, 5.31, 11.37], [-13.14, 6.63, 11.4], [-13.14, 9.29, 11.4], [-13.14, 7.96, 13.25], [0.0, 9.29, 13.25], [0.0, 6.63, 13.25], [-0.01, 5.31, 15.11], [-13.13, 6.62, 15.11], [-13.14, 9.3, 15.11], [-13.14, 7.96, 16.96], [-14.99, 9.34, 17.0], [-14.99, 6.61, 16.98], [-14.94, 5.32, 18.9], [-13.11, 6.7, 18.8], [-13.16, 9.22, 18.8], [-1.21, 0.91, 30.69], [-5.02, 0.83, 30.7], [-3.12, 6.18, 30.79], [-5.62, 7.96, 30.79], [-13.16, 10.55, 29.42], [-3.08, 8.88, 29.42], [-6.21, 9.76, 27.9], [-0.03, 2.6, 27.91], [-3.12, 0.87, 27.8], [-0.62, 9.72, 27.8], [-3.11, 8.83, 26.29], [-13.12, 10.6, 26.29], [-1.3, 0.75, 24.64], [-0.0, 7.93, 24.73], [-3.14, 6.11, 24.76], [-5.62, 7.95, 24.75], [-13.19, 10.51, 23.48], [-3.1, 8.67, 23.18], [-1.46, 5.85, 21.57], [-5.18, 5.84, 21.65], [-3.05, 0.63, 21.57], [-0.66, 9.48, 21.37], [-3.6, 8.18, 20.28], [-13.0, 0.09, 20.86], [-6.22, 4.45, 30.69], [-10.03, 4.37, 30.7], [-8.13, 9.72, 30.79], [-10.63, 0.88, 30.79], [-3.15, 3.47, 29.42], [-8.08, 1.81, 29.42], [-11.21, 2.68, 27.9], [-5.03, 6.14, 27.91], [-8.12, 4.41, 27.8], [-5.62, 2.64, 27.8], [-8.12, 1.76, 26.29], [-3.11, 3.53, 26.29], [-6.29, 4.5, 24.9], [-4.95, 0.79, 24.9], [-8.1, 9.79, 24.76], [-10.62, 0.94, 24.76], [-3.07, 3.34, 23.28], [-8.18, 1.95, 23.29], [-6.07, 10.08, 21.65], [-9.8, 10.06, 21.57], [-8.19, 4.67, 21.57], [-5.62, 2.65, 22.2], [-7.71, 2.18, 20.34], [-3.55, 3.11, 20.33], [-11.22, 7.99, 30.69], [-0.02, 7.91, 30.7], [-13.13, 2.64, 30.79], [-0.62, 4.42, 30.79], [-8.16, 7.01, 29.42], [-13.09, 5.34, 29.42], [-1.21, 6.22, 27.9], [-10.03, 9.67, 27.91], [-13.12, 7.95, 27.8], [-10.63, 6.18, 27.8], [-13.12, 5.3, 26.29], [-8.12, 7.07, 26.29], [-11.23, 7.97, 24.73], [-9.93, 4.53, 24.65], [-13.13, 2.64, 24.62], [-0.62, 4.34, 24.76], [-8.14, 7.24, 23.18], [-13.05, 5.39, 23.48], [-11.15, 2.76, 21.06], [-0.11, 2.54, 21.05], [-13.12, 7.96, 21.66], [-10.58, 6.41, 21.38], [-13.28, 5.22, 20.86], [-7.65, 7.74, 20.29]], "largest_force_eV_per_A": 0.02}, "run_times": ["structure search with the learned potential PET-MAD and D3 (240 atoms): 438 s on 16 vCPUs (AMD EPYC).", "r²SCAN+rVV10 relaxation of a slab in our DFT code, 8 runs (72 to 240 atoms): 123 to 3,957 s each on 16 vCPUs (Intel Xeon).", "r²SCAN+rVV10 single point of a slab in our DFT code, 7 runs (72 to 240 atoms): 83 to 817 s each on 16 vCPUs (AMD EPYC, Intel Xeon)."]}